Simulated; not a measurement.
{"formula": "Sr2SnSeS3", "space_group": "Ama2", "property": "orbital make-up of the electronic states", "method": {"name": "r²SCAN+rVV10, with Löwdin's projections of the states", "program": "our DFT code", "known_error": "In our tests on 61 crystals, our DFT code and VASP agreed within 0.05 eV on a centre and 1 point on a share nine times in ten, but another choice of orbitals often changes a share by 10 to 60% of itself, and typically moves a centre by 0.1 eV, or by 0.3 for an early metal's d and 0.7 for a metal's p."}, "notes": ["Our DFT code projects the states on free atoms' orbitals, made orthogonal by Löwdin's method, and our own script averages over energy, so counts and shares are approximate.", "A shell's centre is the mean energy of the middle 80% of its filled states, over all its element's atoms, and its marks are the means around their 10% and 90% points. Its count includes its share of the bonds, so a formally empty shell has one too.", "Energies are from the valence-band top, and states are counted down to −17 eV. A shell may have gaps between its marks, so its centre is a mean and needn't be a level. Weight in a distant band can pull a mark far out, and the centre too.", "The shares of the highest filled and the lowest empty state are means over any states that are degenerate with them. Those within 0.3 eV can differ, since a flatter band nearby can outweigh that state.", "The rest of the states lies in shells that aren't named, such as most elements' outer s, or in no orbital, as between the atoms. At the lowest empty state it is so large that the named shells are a poor description. Most metals' empty p shells aren't projected on, so their neighbours' counts and shares take in part of that weight.", "The empty d shell of Sr is projected on for the shares, and not for the counts.", "The d shell of Sr is wide enough to take in part of the neighbours' states, so its weight in the filled states can be too high.", "These states are calculated without spin–orbit coupling, which would split Se 4p and Sn 5p.", "The remaining notes are on the crystal's structure and ground state.", "The gap in r²SCAN+rVV10 is typically 20 to 30% too narrow, by our tests."], "values": {"filled_shells": {"Sn 5s": {"electrons_per_atom": 1.2, "centre_eV": -7.94, "lower_mark_eV": -12.6, "upper_mark_eV": -5.7}, "Sn 5p": {"electrons_per_atom": 2.1, "centre_eV": null, "lower_mark_eV": null, "upper_mark_eV": -1.9}, "Se 4p": {"electrons_per_atom": 5.0, "centre_eV": -1.39, "lower_mark_eV": -3.7, "upper_mark_eV": -0.3}, "S 3p": {"electrons_per_atom": 5.0, "centre_eV": -1.71, "lower_mark_eV": -3.9, "upper_mark_eV": -0.6}}, "shares_within_0.3_eV_of_the_valence_band_top_percent": {"S 3p": 47, "Se 4p": 44, "Sr 4d": 6, "Sn 5p": 1, "the rest": 3}, "shares_within_0.3_eV_of_the_conduction_band_bottom_percent": {"Sn 5s": 30, "S 3p": 30, "Sr 4d": 14, "Se 4p": 10, "Sn 5p": 2, "the rest": 14}, "shares_of_the_highest_filled_state_percent": {"Se 4p": 54, "S 3p": 37, "Sr 4d": 6, "the rest": 3}, "shares_of_the_lowest_empty_state_percent": {"S 3p": 24, "Sn 5s": 20, "Se 4p": 7, "Sr 4d": 4, "the rest": 45}}, "structure": {"cell": {"a": 9.982, "b": 10.459, "c": 7.426}, "sites": [["Sr", "4a", 0, 0, 0], ["Sr", "4b", 0.25, 0.1976, 0.4287], ["Sn", "4b", 0.25, 0.2711, 0.9441], ["Se", "4b", 0.25, 0.0567, 0.7784], ["S", "4b", 0.25, 0.4383, 0.7232], ["S", "8c", 0.0549, 0.2684, 0.1337]], "relaxed_in": "r²SCAN+rVV10", "starting_structure": "a calculated one, made by putting other elements into a structure from the Materials Project or the Crystallography Open Database and relaxing it with the learned potential PET-OMat"}, "ground_state": {"method": "r²SCAN+rVV10", "program": "our DFT code", "energy_above_hull_meV_per_atom": 42, "magnetic_order": "none"}, "notes_on_the_results": {"notes": ["Part of Sn 5p lies far down, among the s bands, which pull its lower mark down to −11.7 eV, and can pull its centre too, which comes out at −5.36 eV, so neither is given as a value."]}, "run_times": {"this_property": ["Our DFT code, r²SCAN+rVV10 single point with density of states, 2 runs (14 atoms, 48 k-points, 486-point k-mesh for the density of states): 45 to 50 s each on 16 vCPUs (AMD EPYC).", "Of these, the runs added for the analysis of the shells (methods run: r²SCAN+rVV10) used 13 vCPU-minutes.", "Of these, the runs added for the analysis of the band edges (methods run: r²SCAN+rVV10) used 12 vCPU-minutes.", "A calculation may also rest on runs that weren't added for it."]}}